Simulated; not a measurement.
{"formula": "Sr2CdBiAs", "space_group": "Cmc2_1", "property": "Bader charges", "method": {"name": "r²SCAN+rVV10, with Bader's analysis of the density", "program": "our DFT code", "known_error": "In our tests on over 100 crystals, our DFT code's and VASP's mean charges of an element differed by 0.01 e in the median, and by about 0.3 e at most, in perchlorates, where our DFT code's match a calculation with all the electrons."}, "notes": ["Sites are numbered by element in the order of the structure's list, and are given only where an element's atoms differ by 0.05 e or more.", "A Bader charge is not an oxidation state: in a salt it's usually smaller, and in an alloy it also counts how the atoms share the space.", "Our own script averages the atoms' charges, and gives any maximum of the density on a bond between two like atoms of a non-metal or metalloid to those atoms.", "The values leave out spin–orbit coupling.", "The remaining notes are on the crystal's structure and ground state.", "The ground state's two gaps alone don't show whether spin–orbit coupling has inverted the bands.", "Without spin–orbit coupling, the gap in r²SCAN+rVV10 of a compound of Pb, Bi or Po can be far wider than the real one, as it is in PbTe and Bi₂Te₃.", "With spin–orbit coupling a gap in r²SCAN+rVV10 is usually too narrow, unless the bands are inverted, so it needn't be nearer the real one than the gap without."], "structure": {"cell": {"a": 4.638, "b": 18.202, "c": 7.381}, "sites": [["Sr", "4a", 0, 0.0215, 0], ["Sr", "4a", 0, 0.1891, 0.2953], ["Cd", "4a", 0, 0.4051, 0.1536], ["Bi", "4a", 0, 0.1769, 0.7741], ["As", "4a", 0, 0.4404, 0.7856]], "relaxed_in": "r²SCAN+rVV10", "starting_structure": "a calculated one, made by putting other elements into a structure from the Materials Project or the Crystallography Open Database and relaxing it with the learned potential PET-OMat"}, "values": {"mean_charges_e": {"Sr": 1.4, "Cd": 0.13, "Bi": -1.33, "As": -1.6}, "charges_of_unlike_sites_e": {"Sr1": 1.37, "Sr2": 1.43}, "mean_basin_volumes_Å3": {"Sr": 20.9, "Cd": 24.8, "Bi": 51.0, "As": 38.2}}, "ground_state": {"method": "r²SCAN+rVV10", "program": "our DFT code", "energy_above_hull_meV_per_atom": 12, "magnetic_order": "none"}, "run_times": {"this_property": ["Our DFT code, r²SCAN+rVV10 single point with Bader charges (10 atoms, 120 k-points): 47 s on 4 vCPUs (Intel Xeon)."]}}